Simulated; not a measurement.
{"material": "amorphous Al₅₃B₃₉Li₈ oxide", "family": "silicate glasses and oxynitrides", "design": {"base": "Al", "second": "B", "second_percent": 39, "third": "Li", "third_percent": 8, "fourth": null, "fourth_percent": 0, "nitrogen": 0}, "nominal_atomic_percent": {"Al": 21.9, "B": 16.12, "Li": 3.31, "O": 58.68}, "method": "One cell of this glass, which learned potentials quenched from the melt and DFT then relaxed. One cell's values scatter about the glass's. Springs kept the hot anions from pairing. So fast a quench leaves more disorder than a real glass has, and the composition may really crystallise or unmix. VASP then calculated the cells in r²SCAN+rVV10 at one k-point, without spin. A cell counts as relaxed if no force is over 0.15 eV/Å. A learned potential proposes how the ions follow a strain or a field, and directions in which it slides are pinned. That can leave one cell's modulus a fifth too high. The moduli are Voigt's averages, an upper bound. Neighbours are counted within 1.32 times the cation's usual distance to its three nearest anions, and their means are over the cations. The mean bond length averages each kind of bond's median. The formation energy is from the elements' crystals and molecules, whose runs had their own cutoff and k-meshes, with no correction. The electrons' responses are plain r²SCAN's. The spectrum is of independent electrons on a finer mesh, with the empty bands raised by HSE06's shift. Tauc's line is fitted where α is 30,000 to 200,000 per cm, and no gap is given where it ends well below the cells' lowest transitions. The index is at 633 nm, from ε∞ in a finite field, with that spectrum's dispersion.", "check_against_measurements": {"summary": "Against measurements on dense films and bulk glasses of oxides and oxynitrides, this method's mean error, and its root-mean-square error in a change, were: density 1% low and 5% (45 cases); Young's modulus 18% low and 21% (29 cases); index 1% high and 3% (34 cases); dielectric constant κ 3% low and 37% (76 cases); Tauc gap 13% low and 23% (31 cases, and 1 with no value). Over amorphous materials of all sorts, they were 1% high and 2% for 50 bond lengths, and 1% high and 13% for 53 coordination numbers. No formation energy or thermal conductivity was compared.", "properties": {"density": {"bar": "met", "least_change_taken_as_resolved": "12%"}, "Young's modulus": {"bar": "missed, with an error in a change of 21% (23% among films), against a bar of 11% and 64% for predicting no change", "least_change_taken_as_resolved": "26%"}, "refractive index": {"bar": "missed, with an error in a change of 4.1% among films, against a bar of 3.5% and 19% for predicting no change", "least_change_taken_as_resolved": "7%"}, "dielectric constant κ": {"bar": "missed, with an error in a change of 37% (45% among films), against a bar of 15% and 90% for predicting no change", "least_change_taken_as_resolved": "57%"}, "Tauc gap": {"bar": "missed, with an error in a change of 23%, against a bar of 9% and 39% for predicting no change", "least_change_taken_as_resolved": "26%"}, "mean bond length": {"bar": "missed, with an error in a change of 2.7% among films, against a bar of 2% and 22% for predicting no change", "least_change_taken_as_resolved": "4%"}, "mean coordination number": {"bar": "missed, with an error in a change of 13% (15% among films), against a bar of 10% and 69% for predicting no change", "least_change_taken_as_resolved": "17%"}}}, "atoms_in_the_cell": {"Al": 21, "B": 16, "Li": 3, "O": 57}, "density_g_per_cm3": 2.692, "youngs_modulus_gpa": 111.297, "mean_coordination": 4.025, "mean_bond_length_angstrom": 1.7, "formation_energy_ev_per_atom": -2.916, "static_dielectric_constant": 6.356, "refractive_index": 1.602, "tauc_gap_ev": 6.642, "bulk_modulus_gpa": 76.078, "shear_modulus_gpa": 44.3, "electronic_dielectric_constant": 2.535, "hse06_gap_between_levels_at_gamma_ev": 5.94, "failures": [], "structure_from_the_learned_potential": {"cubic_cell_side_angstrom": 10.149, "positions_angstrom": {"Al": [[5.942, 2.679, 4.121], [6.224, 9.628, 5.095], [9.053, 1.472, 5.429], [3.854, 6.763, 7.875], [2.684, 4.869, 2.496], [7.649, 10.058, 7.359], [4.973, 2.764, 8.965], [9.461, 5.611, 8.708], [9.873, 5.178, 1.843], [1.215, 3.822, 5.541], [4.286, 9.979, 7.526], [6.394, 5.356, 8.547], [6.771, 8.698, 1.951], [2.264, 9.76, 1.955], [8.134, 2.562, 8.506], [8.664, 3.666, 3.72], [9.518, 1.855, 1.252], [3.04, 8.324, 4.924], [2.081, 0.547, 5.136], [4.833, 2.094, 1.572], [9.692, 8.853, 5.665]], "B": [[6.31, 0.375, 9.917], [7.414, 0.983, 2.932], [8.851, 7.399, 0.551], [5.207, 7.281, 3.736], [9.558, 8.053, 8.462], [1.653, 7.253, 2.628], [3.206, 3.096, 4.148], [6.536, 5.532, 4.258], [4.873, 4.963, 0.745], [0.558, 3.603, 8.052], [2.092, 2.042, 1.654], [3.41, 9.239, 9.541], [8.688, 6.647, 4.103], [5.175, 2.065, 6.188], [1.607, 6.713, 6.058], [2.583, 4.598, 8.941]], "Li": [[4.512, 5.132, 5.868], [4.427, 7.285, 0.843], [9.487, 8.983, 2.628]], "O": [[2.578, 9.756, 3.732], [4.286, 2.956, 3.324], [5.226, 5.865, 7.376], [5.506, 1.172, 5.139], [3.174, 8.87, 0.677], [6.314, 1.865, 2.495], [2.583, 4.343, 4.231], [1.213, 2.972, 7.082], [9.304, 6.05, 0.427], [4.967, 3.595, 0.659], [3.231, 0.272, 8.943], [4.072, 8.354, 8.606], [2.493, 2.228, 4.91], [8.514, 0.698, 2.111], [0.978, 5.534, 5.974], [6.583, 3.523, 8.582], [8.044, 9.812, 5.525], [3.993, 5.524, 1.62], [9.056, 8.32, 9.73], [1.065, 8.359, 2.125], [7.866, 1.942, 4.104], [4.833, 1.653, 7.43], [0.24, 7.029, 8.225], [1.17, 4.33, 9.068], [9.313, 7.808, 4.241], [3.028, 6.825, 6.238], [5.226, 5.929, 4.198], [1.295, 5.937, 2.135], [5.589, 7.533, 2.481], [5.614, 5.776, 10.113], [6.804, 9.834, 3.333], [9.166, 5.504, 3.457], [9.851, 3.124, 4.901], [2.669, 7.157, 3.523], [3.176, 9.744, 6.15], [7.412, 6.513, 4.616], [7.214, 0.604, 8.938], [5.266, 3.337, 5.732], [3.453, 3.603, 8.732], [1.16, 7.982, 5.731], [9.351, 3.95, 8.001], [9.151, 8.92, 7.458], [3.244, 1.278, 1.664], [7.878, 6.135, 8.348], [1.014, 1.15, 1.628], [6.932, 4.257, 3.93], [8.249, 7.766, 1.71], [8.305, 1.621, 7.005], [2.023, 3.375, 1.765], [5.967, 9.477, 6.898], [4.924, 8.294, 4.641], [5.378, 1.387, 10.119], [2.869, 5.91, 9.003], [9.192, 2.179, 9.8], [0.32, 0.353, 5.319], [6.213, 9.413, 0.512], [9.363, 3.487, 2.077]]}}, "structure_relaxed_by_dft": {"cubic_cell_side_angstrom": 10.104, "positions_angstrom": {"Al": [[5.926, 2.657, 4.101], [6.186, 9.564, 5.077], [9.014, 1.46, 5.391], [3.853, 6.738, 7.858], [2.677, 4.896, 2.509], [7.621, 10.003, 7.326], [4.946, 2.768, 8.934], [9.476, 5.586, 8.653], [9.841, 5.122, 1.805], [1.209, 3.787, 5.536], [4.257, 9.94, 7.509], [6.412, 5.354, 8.501], [6.728, 8.647, 1.93], [2.243, 9.735, 1.961], [8.09, 2.532, 8.457], [8.626, 3.643, 3.69], [9.467, 1.827, 1.221], [3.007, 8.279, 4.923], [2.073, 0.551, 5.125], [4.81, 2.098, 1.563], [9.648, 8.809, 5.629]], "B": [[6.287, 0.375, 9.867], [7.374, 0.96, 2.908], [8.816, 7.355, 0.546], [5.15, 7.245, 3.717], [9.557, 8.038, 8.43], [1.634, 7.235, 2.612], [3.203, 3.096, 4.14], [6.495, 5.498, 4.227], [4.874, 4.961, 0.741], [0.532, 3.549, 8.029], [2.076, 2.061, 1.652], [3.379, 9.204, 9.517], [8.653, 6.606, 4.069], [5.155, 2.057, 6.171], [1.587, 6.672, 6.066], [2.562, 4.59, 8.914]], "Li": [[4.469, 5.117, 5.849], [4.405, 7.271, 0.822], [9.421, 8.963, 2.601]], "O": [[2.574, 9.719, 3.726], [4.278, 2.955, 3.311], [5.223, 5.848, 7.349], [5.477, 1.158, 5.118], [3.154, 8.835, 0.701], [6.282, 1.843, 2.47], [2.576, 4.343, 4.229], [1.198, 2.908, 7.069], [9.267, 6.006, 0.404], [4.942, 3.587, 0.639], [3.184, 0.279, 8.914], [4.061, 8.326, 8.585], [2.488, 2.23, 4.906], [8.47, 0.668, 2.075], [0.96, 5.486, 5.991], [6.561, 3.515, 8.547], [8.001, 9.746, 5.496], [3.981, 5.515, 1.605], [9.049, 8.298, 9.703], [1.044, 8.346, 2.121], [7.832, 1.915, 4.075], [4.804, 1.649, 7.413], [0.297, 7.018, 8.195], [1.135, 4.342, 9.019], [9.282, 7.766, 4.208], [3.011, 6.785, 6.24], [5.182, 5.884, 4.166], [1.278, 5.927, 2.11], [5.528, 7.511, 2.464], [5.642, 5.767, 10.075], [6.76, 9.773, 3.316], [9.133, 5.46, 3.422], [9.811, 3.101, 4.87], [2.658, 7.117, 3.508], [3.148, 9.7, 6.142], [7.373, 6.48, 4.585], [7.202, 0.63, 8.897], [5.249, 3.328, 5.711], [3.41, 3.579, 8.691], [1.157, 7.941, 5.698], [9.288, 3.922, 7.95], [9.134, 8.896, 7.425], [3.227, 1.291, 1.665], [7.893, 6.135, 8.279], [1.002, 1.158, 1.63], [6.902, 4.226, 3.897], [8.195, 7.701, 1.703], [8.251, 1.616, 6.949], [1.999, 3.395, 1.773], [5.935, 9.433, 6.888], [4.887, 8.246, 4.643], [5.344, 1.377, 10.071], [2.874, 5.895, 9.001], [9.205, 2.144, 9.71], [0.316, 0.35, 5.273], [6.19, 9.35, 0.48], [9.292, 3.445, 2.041]]}}, "run_times": ["melt and quench on the learned potential PET-MAD-S 1.6 (with VASP's single points, to correct its pressure), 6 runs (97 to 102 atoms): 5,328 to 11,191 s each on 4 vCPUs (AMD EPYC).", "r²SCAN+rVV10 relaxation in VASP, 6 runs (97 to 102 atoms): 244 to 398 s each on 16 vCPUs (AMD EPYC, Intel Xeon).", "r²SCAN response to a field in VASP, 4 runs (97 to 102 atoms): 649 to 1,079 s each on 16 vCPUs (AMD EPYC).", "r²SCAN+rVV10 force constants in VASP, 4 runs (97 to 102 atoms): 306 to 561 s each on 16 vCPUs (AMD EPYC, Intel Xeon).", "r²SCAN+rVV10 elastic constants in VASP, 6 runs (97 to 102 atoms): 533 to 837 s each on 16 vCPUs (AMD EPYC, Intel Xeon).", "HSE06 levels in VASP, 4 runs (97 to 102 atoms): 81 to 112 s each on 16 vCPUs (AMD EPYC, Intel Xeon).", "r²SCAN optical spectrum in VASP, 4 runs (97 to 102 atoms): 265 to 402 s each on 16 vCPUs (AMD EPYC, Intel Xeon)."]}